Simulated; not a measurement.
{"formula": "La5Bi2O12", "space_group": "C2/m", "property": "optical response and colour of a metal", "method": {"name": "r²SCAN", "program": "dft", "known_error": "In our tests on 21 metals, its reflectance near 633 nm missed the measured one by 4 percentage points in the median, but by 19 to 28 in copper, TiN and AuAl₂, and in an earlier test by 38 in VN."}, "notes": ["The spectrum is that of independent particles, without local fields or spin–orbit coupling. The free electrons' damping isn't calculated, but taken as 0.1 eV. The transitions between bands are smeared by 0.1 eV, and their lifetimes, which would smooth peaks and dips, are left out.", "A reflectance is a flat surface's at normal incidence, and the colour is that of its mirror reflection in daylight. They and ε are means over polarisations. The film is free-standing and has that mean ε, and the sunlight is AM1.5G. The sphere is far smaller than the wavelength, and a value for a range is a mean over photon energy.", "The lowest plasmon is taken as the first energy at which ε₁ rises through zero with an ε₂ under 2, or under 5 if that zero is sharp. The strongest peak of energy loss can lie far higher."], "caution": "Some of these results are doubtful; see the notes after them.", "values": {"unscreened_plasma_energy_of_free_electrons_eV": 1.28, "least_unscreened_plasma_energy_over_polarisations_eV": 0.45, "polarisation_of_plasmon_and_onset": "in the direction in which the crystal conducts best", "lowest_plasmon_eV": 0.98, "interband_onset_eV": 2.75, "width_of_clear_window_above_plasmon_eV": 1.76, "reflectance_percent": {"450 nm": 16, "550 nm": 15, "633 nm": 14, "650 nm": 13}, "permittivity_at_633_nm": {"ε1": 4.8, "ε2": 0.06}, "interband_ε2": {"0.5 eV": 0.18, "0.75 eV": 0.1, "1 eV": 0.02, "1.25 eV": 0.0, "1.5 eV": 0.0, "2 eV": 0.06, "3 eV": 1.1, "5 eV": 0.71}, "colour_CIELAB": {"L*": 46, "a*": -2, "b*": -3, "C*": 3}, "sunlight_absorbed_by_an_opaque_piece_percent": 84, "daylight_through_a_10_nm_film_percent": 91, "width_of_hyperbolic_range_eV": 0.62, "absorption_of_a_small_sphere_in_water_um2_per_um3": {"400 to 700 nm": 2.3, "700 to 1350 nm": 0.49}, "mean_interband_ε2_from_800_to_2500_nm": 0.05}, "structure": {"cell": {"a": 13.191, "b": 6.405, "c": 7.855, "beta": 107.38}, "sites": [["La", "2a", 0, 0, 0], ["La", "4i", 0.2997, 0, 0.1352], ["La", "4i", 0.3033, 0, 0.6706], ["Bi", "4h", 0, 0.2451, 0.5], ["O", "4i", 0.001, 0, 0.6882], ["O", "4i", 0.4987, 0, 0.6871], ["O", "8j", 0.1552, 0.2475, 0.0755], ["O", "8j", 0.1676, 0.2694, 0.585]], "relaxed_in": "r²SCAN", "starting_structure": "a calculated one from the Alexandria database"}, "ground_state": {"method": "r²SCAN", "program": "dft", "energy_above_hull_meV_per_atom": 83, "magnetic_order": "none"}, "notes_on_the_results": {"notes": ["The free electrons' plasma energy is 1.28 eV (2.1 along b, 0.6 at 12° from c and 0.5 at 29° from a). The plasmon is given for light polarised in the direction in which the crystal conducts best. With the transitions between bands, the lowest plasmon lies at 0.98 eV, where that polarisation's ε₁ rises through zero and ε₂, with the free electrons' part, is 0.48.", "Up to 8 eV, the mean ε₂ of the transitions between bands has local peaks of 1.5 at 3.3 eV, 5.5 at 6.1 eV and 5.2 at 7.1 eV. For light polarised in the direction in which the crystal conducts best, the ε₂ of the transitions between bands first reaches 1 at 2.75 eV. It stays under 1 from the plasmon up to 2.75 eV, which is a clear window of 1.76 eV.", "At 633 nm, depending on the polarisation, the reflectance runs from 10 to 17%, a contrast of 7 points.", "Between 0.5 and 5 eV, a small sphere of it in water absorbs with its most prominent peak at 0.74 eV, where its cross-section for each volume is 22 μm² per μm³ and ε is −3.4 + 1.2i for the polarisation that absorbs most. The sphere's plasmon needs ε₁ near −3.5 and a small ε₂.", "From 0.3 eV, the lowest energy that is looked at, to 0.92 eV the crystal is hyperbolic: ε₁ is negative for one polarisation and positive for another, and in both larger in size than ε₂. The loss matters least at 0.56 eV, where ε is −9.0 + 2.7i along b and 4.3 + 0.15i at 30° from a. Its upper end is set by the negative ε₁, and just beyond it ε is −0.54 + 0.57i along b.", "Its free electrons move almost only along one direction. Such a metal often opens a gap by a Peierls distortion, which needs a larger cell or less symmetry than the relaxation allows. r²SCAN misplaces the f levels of La, so the transitions from or to them are unreliable.", "The remaining notes are on the crystal's structure and ground state.", "By the formula's charges, its Bi has a partly filled s shell, so in the real crystal those ions may split into two valences and open a gap. In our tests BaBiO₃, SrBiO₃ and BiO₂ were metals with one Bi site, but had gaps in lower forms with two."]}, "run_times": {"this_property": ["r²SCAN single point with independent-particle optics (19 atoms, 245 k-points, 154 empty bands): 39 min on 16 vCPUs (AMD EPYC)."]}}